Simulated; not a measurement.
{"formula": "Ta2Co5ZnB2", "space_group": "P4/mbm", "property": "relaxed structure and formation energy", "method": {"name": "r²SCAN", "program": "dft", "known_error": "On magnetic metals in our tests, it missed measured formation enthalpies by 0.08 eV per atom and volumes by 2% on average. Its competing phases and elements may have used any of our builds. Put on one zero, their energies agreed within 0.13 meV per atom in nine of ten, but about one magnetic run in fifty ended in another state."}, "notes": ["A learned potential took the relaxation's first steps, and DFT finished it. No distortion of lower symmetry was looked for, except any that an order of spins or orbitals brings, so the crystal may be unstable against one.", "The values with spin–orbit coupling rest on a further run, with no atom moved and the spins started along c. All the others leave it out.", "The hull is built from a list of measured and predicted phases of these elements, in the same method. Most of those were relaxed by a learned potential and then loosely by DFT, which in a few left the potential's cell as it was.", "In our tests the cohesive energies of 22 transition metals missed by 0.4 eV per atom on average, and a compound carries its elements' errors in proportion.", "The states at the Fermi level are averaged over about 0.1 eV.", "A label such as Co1 counts that element's sites, in the structure's order.", "Our list of phases has no other structure of this formula, so none was compared.", "r²SCAN puts the magnetic metals Cr, Fe and Co too low in energy beside many of their compounds, so one that has been made can seem unstable, most of all where that element is among its competing phases. In our tests, the formation energies of CoSb, Co₂P, Zr₂Co, HfCo₂, FeGe, FeSi and Cr₃Si lay about 0.1 to 0.2 eV per atom above measured ones, but those of Pt's alloys with Cr or Fe (CrPt₃, FePt, FePt₃ and Fe₃Pt) lay about as far below.", "r²SCAN can give a metal moments that are too large, or that the real one lacks, and can choose the wrong order."], "values": {"formation_energy_eV_per_atom": -0.337, "energy_above_hull_meV_per_atom": 43, "cohesive_energy_eV_per_atom": 5.68, "band_gap_eV": 0.0, "states_at_fermi_level_per_eV_per_atom": 0.5, "unenhanced_sommerfeld_coefficient_mJ_per_K2_per_mol_of_atoms": 1.17, "density_g_per_cm3": 11.36, "volume_Å3_per_atom": 10.86, "magnetic_order": "antiferromagnetic", "kind_of_order_is_decided_in_this_method": true, "net_moment_μB_per_formula_unit": 0.0, "formation_energy_with_spin_orbit_eV_per_atom": -0.339, "band_gap_with_spin_orbit_eV": 0.0, "states_at_fermi_level_with_spin_orbit_per_eV_per_atom": 0.5, "dimensions_of_bonding": 3, "is_polar": false, "nearest_neighbours_Å": {"Co–B": 2.05, "Co–Zn": 2.47, "Ta–B": 2.47}, "neighbours": {"Ta": "3 B (1 at 2.47 and 2 at 2.61 Å), 10 Co (2 at 2.60, 4 at 2.67 and 4 at 2.72 Å), 2 Ta at 2.93 Å and 2 Zn at 3.18 Å", "Co1": "4 B at 2.08 Å, 4 Co at 2.48 Å and 4 Ta at 2.60 Å", "Co2": "2 B at 2.05 Å (91° apart), 2 Zn at 2.47 Å, 4 Co (1 at 2.48, 1 at 2.57 and 2 at 2.82 Å) and 4 Ta (2 at 2.67 and 2 at 2.72 Å)", "Zn": "8 Co at 2.47 Å, 2 Zn at 2.93 Å and 4 Ta at 3.18 Å", "B": "6 Co (4 at 2.05 and 2 at 2.08 Å) and 3 Ta (1 at 2.47 and 2 at 2.61 Å)"}, "lowest_mixture_of_other_formulas": [{"formula": "TaCoB", "space_group": "P-62m", "share_of_atoms": 0.6, "formation_energy_eV_per_atom": -0.614, "structure_is_by_analogy": true}, {"formula": "Co", "share_of_atoms": 0.233}, {"formula": "Co2Zn3", "space_group": "P4_132", "share_of_atoms": 0.167, "formation_energy_eV_per_atom": -0.069, "structure_is_from": "our own calculations"}], "energy_above_that_mixture_meV_per_atom": 43}, "structure": {"cell": {"a": 8.617, "c": 2.926}, "sites": [["Ta", "4g", 0.1765, 0.6765, 0], ["Co", "2c", 0, 0.5, 0.5], ["Co", "8j", 0.0687, 0.2207, 0.5], ["Zn", "2a", 0, 0, 0], ["B", "4g", 0.379, 0.879, 0]], "relaxed_in": "r²SCAN", "before_relaxation": {"source": "a calculated one from the Alexandria database", "space_group": "P4/mbm", "cell": {"a": 8.514, "c": 3.037}, "sites": [["Ta", "4g", 0.1769, 0.6769, 0], ["Co", "2c", 0, 0.5, 0.5], ["Co", "8j", 0.0682, 0.2222, 0.5], ["Zn", "2a", 0, 0, 0], ["B", "4g", 0.3794, 0.8794, 0]]}}, "notes_on_the_results": {"notes": ["The formation energy is relative to bcc Ta, ferromagnetic fcc Co (lower in r²SCAN than its usual form), hcp Zn and α-rhombohedral B."]}, "run_times": {"relaxation_and_ground_state": ["The learned potential PET-OMat, first guess at the structure, which DFT may not use (20 atoms): 10 s on 4 vCPUs (AMD EPYC).", "r²SCAN single point, 2 runs (20 atoms): 37 s (40 k-points, spin-polarised) and 37 s (224 k-points, light settings) on 4 vCPUs (Intel Xeon).", "r²SCAN single point, 79 runs (spin-polarised): from 10 s (20 atoms, 256 k-points, light settings) to 6.3 min (20 atoms, 224 k-points, light settings) on 16 vCPUs, summing to 88 min.", "r²SCAN single point (20 atoms, 224 k-points, spin-polarised, light settings): 42 s on 32 vCPUs (Intel Xeon).", "r²SCAN relaxation, 4 runs (spin-polarised): from 40 s (40 atoms, 90 k-points, 6 steps) to 1.8 min (20 atoms, 162 k-points, 7 steps) on 16 vCPUs, summing to 4.7 min.", "r²SCAN single point (20 atoms, 224 k-points, spin-polarised, light settings): 10 min on 32 vCPUs (Intel Xeon).", "r²SCAN single point (20 atoms, 224 k-points, spin-polarised, light settings): 3.9 min on 16 vCPUs (Intel Xeon).", "r²SCAN single point with band energies (40 atoms, 192 k-points, bands at 77 k-points, spin-polarised): 68 s on 16 vCPUs (AMD EPYC).", "r²SCAN single point with density of states (40 atoms, 54 k-points, 432-point k-mesh for the density of states, spin-polarised): 41 s on 16 vCPUs (AMD EPYC).", "r²SCAN+SOC single point with density of states (40 atoms, 54 k-points, 432-point k-mesh for the density of states): 4.2 min on 16 vCPUs (Intel Xeon).", "Together these used 33 vCPU-hours."]}}